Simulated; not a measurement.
{"formula": "Li2CaLaF8", "space_group": "I-4", "property": "band gap", "method": {"name": "HSE06, without phonons or spin–orbit coupling", "program": "dft", "known_error": "In our tests HSE06 and r²SCAN disagreed on which magnets are half-metals, as on Co₂MnSi and Co₂FeSi, and we have no test of one spin's gap against measurement."}, "notes": ["HSE06 exaggerates a metal's splitting of the spins, and can make a half-metal of one that really has no such gap, or no moments.", "The calculation keeps the crystal's symmetry, so it could miss a gap that needs orbitals or charges to order, or atoms to pair.", "The remaining notes are on the crystal's structure and ground state.", "r²SCAN can give a metal moments that are too large, or that the real one lacks, and can choose the wrong order."], "caution": "The crystal's structure or ground state is in some doubt; see the notes after the results.", "values": {"band_gap_eV": 0.0, "gap_of_one_spin_eV": 10.3, "sizes_of_the_largest_moments_within_atomic_spheres_μB": {"F": 0.15}}, "structure": {"cell": {"a": 5.224, "c": 11.426}, "sites": [["Li", "2a", 0, 0, 0], ["Li", "2c", 0, 0.5, 0.25], ["Ca", "2b", 0, 0, 0.5], ["La", "2d", 0, 0.5, 0.75], ["F", "8g", 0.142, 0.226, 0.3322], ["F", "8g", 0.1555, 0.7276, 0.9215]], "relaxed_in": "r²SCAN", "starting_structure": "a calculated one from the Alexandria database"}, "ground_state": {"method": "r²SCAN", "program": "dft", "energy_above_hull_meV_per_atom": 105, "band_gap_eV": 0.0, "magnetic_order": "ferromagnetic", "kind_of_order_is_decided_in_this_method": false}, "notes_on_the_results": {"notes": ["It is a half-metal in HSE06: the majority spin has a gap of 10.30 eV, with the Fermi level about 0.9 eV above the gap's lower edge.", "In r²SCAN it is a half-metal too.", "The remaining notes are on the crystal's structure and ground state.", "The magnetic order is undecided, since a rougher run with opposed spins, which are slight within the atomic spheres, ended near or below parallel spins and wasn't followed up.", "The ground state's Fermi level lies about 0.1 eV below a gap of about 7.4 eV, with 1 hole between them for every 12 atoms. The crystal's carriers and moments are those of holes in its anions' p bands. A functional without exact exchange spreads such holes too far, and so can a hybrid on the same symmetric structure. A real crystal would probably trap them, on single anions or in bonds between two, and not be a magnetic metal."]}, "run_times": {"this_property": ["HSE06 single point with band energies (12 atoms, 5×5×5 k-mesh, bands at 7 k-points, spin-polarised): 2.1 min on 16 vCPUs (Intel Xeon)."]}}